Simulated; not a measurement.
{"formula": "SrBi2O6", "space_group": "P6_3/mcm", "property": "band gap", "method": {"name": "HSE06, without phonons or spin–orbit coupling, but for the values that name the coupling", "program": "dft", "known_error": "In our tests on 150 semiconductors to which it gave 1 to 4 eV, HSE06 missed the measured gap by 0.3 eV on average, and was up to about 1 eV too narrow in ionic ones."}, "notes": ["The change that spin–orbit coupling makes to the gap is from HSE06 made self-consistent with it."], "caution": "The crystal's structure or ground state is in some doubt; see the notes after the results.", "values": {"band_gap_eV": 2.6, "gap_type": "indirect", "valence_top_at": "K", "conduction_bottom_at": "Γ", "least_direct_gap_eV": 2.87, "least_direct_gap_at": "Γ", "band_gap_with_spin_orbit_eV": 2.63, "least_direct_gap_with_spin_orbit_eV": 2.89}, "measured": ["Measured on SrBi2O6 (PbSb2O6 type, P-31m): band gap 1.93 eV.", "Measured on SrBi2O6 (P-31m): optical gap 1.93 eV (diffuse reflectance).", "Measured on SrBi2O6 (P-31m): optical gap 2.0 eV (diffuse reflectance)."], "structure": {"cell": {"a": 5.547, "c": 10.947}, "sites": [["Sr", "2a", 0, 0, 0.25], ["Bi", "4d", "1/3", "2/3", 0], ["O", "12k", 0.3694, 0, 0.1068]], "relaxed_in": "r²SCAN", "starting_structure": "a guess, made by putting other elements into another crystal's structure, and relaxing or resizing it with learned potentials"}, "ground_state": {"method": "r²SCAN", "program": "dft", "energy_above_hull_meV_per_atom": 31, "band_gap_eV": 1.65, "band_gap_with_spin_orbit_eV": 1.68, "magnetic_order": "none"}, "notes_on_the_results": {"notes": ["The remaining notes are on the crystal's structure and ground state.", "Another structure of this formula, a measured one (COD 1544910) in space group P-31m, lies 10 meV per atom below the crystal."]}, "run_times": {"this_property": ["HSE06 single point with band energies (18 atoms, 48 k-points, bands at 4 k-points): 22 s on 16 vCPUs (AMD EPYC).", "HSE06 single point (18 atoms, 18 k-points): 10 s on 16 vCPUs (AMD EPYC).", "HSE06+SOC single point (18 atoms, 18 k-points): 50 s on 16 vCPUs (AMD EPYC).", "Together these used 22 vCPU-minutes."]}}